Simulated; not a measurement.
{"formula": "K3B6O10Br", "space_group": "R3m", "property": "dielectric response", "method": {"name": "r²SCAN perturbation theory, at 0 K", "program": "dft", "known_error": "In our tests against measurements, in r²SCAN, electronic permittivities of main-group and closed-shell compounds were typically 4% too high (65 crystals), and static ones under 20 were 4% off (85, mostly measured at room temperature)."}, "notes": ["The indices and the reflectance, at normal incidence, hold well below the gap and above the vibrations, and the polarisability is by Clausius and Mossotti's relation. A single permittivity is a mean over directions, and the single index and the reflectance follow from the mean electronic permittivity. The principal indices are listed lowest first, and the birefringence is their spread.", "Tensors have x along a and y in the plane of a and b, and a Born tensor is that of the atom at its site's listed position, with a row for each direction of the field. An element's sites are numbered in the structure's order.", "The listed frequencies are harmonic, at Γ and transverse, with each degenerate set given once. Stability away from Γ wasn't calculated.", "The static permittivity is for a cell that keeps its shape, so it leaves out any part from a piezoelectric strain.", "The remaining notes are on the crystal's structure and ground state.", "The gap in r²SCAN is typically 20 to 30% too narrow, by our tests."], "structure": {"cell": {"a": 10.114, "c": 8.859}, "sites": [["K", "9b", 0.1527, 0.8473, 0], ["B", "9b", 0.1501, 0.8499, 0.5538], ["B", "9b", 0.2461, 0.7539, 0.3359], ["O", "3a", 0, 0, 0.6624], ["O", "9b", 0.2222, 0.7778, 0.4928], ["O", "18c", 0.1002, 0.4328, 0.2572], ["Br", "3a", 0, 0, 0.2205]], "relaxed_in": "r²SCAN", "starting_structure": "a measured one from the Crystallography Open Database"}, "values": {"static_permittivity": 5.06, "electronic_permittivity": 2.49, "ionic_permittivity": 2.56, "refractive_index": 1.58, "principal_refractive_indices": [1.548, 1.594, 1.594], "birefringence": 0.046, "reflectance_below_the_gap": 0.05, "electronic_polarisability_Å3_per_formula_unit": 20.7, "static_permittivity_tensor": [[5.14, 0, 0], [0, 5.14, 0], [0, 0, 4.9]], "electronic_permittivity_tensor": [[2.54, 0, 0], [0, 2.54, 0], [0, 0, 2.4]], "born_charges_e": [{"site": "K", "mean": 1.17, "tensor": [[1.18, 0, 0.06], [0, 1.18, -0.04], [0.04, -0.02, 1.14]]}, {"site": "B1", "mean": 2.12, "tensor": [[2.59, -0.02, -0.73], [-0.02, 2.56, 0.42], [-0.89, 0.51, 1.22]]}, {"site": "B2", "mean": 2.53, "tensor": [[2.47, 0.04, -0.52], [0.04, 2.51, 0.3], [-0.14, 0.08, 2.62]]}, {"site": "O1", "mean": -1.7, "tensor": [[-2.1, 0, 0], [0, -2.1, 0], [0, 0, -0.91]]}, {"site": "O2", "mean": -1.71, "tensor": [[-1.82, 0.4, 0.8], [0.4, -1.36, -0.46], [0.77, -0.44, -1.97]]}, {"site": "O3", "mean": -1.59, "tensor": [[-2.21, 0.12, -0.55], [0.19, -1.38, 0.07], [-0.59, -0.03, -1.19]]}, {"site": "Br", "mean": -1.06, "tensor": [[-1.11, 0, 0], [0, -1.11, 0], [0, 0, -0.96]]}], "infrared_active_frequencies_cm-1": [58, 66, 110, 113, 123, 133, 152, 168, 244, 309, 347, 392, 484, 493, 568, 599, 630, 681, 716, 731, 798, 825, 865, 953, 992, 1004, 1157, 1179, 1324, 1326, 1430], "permittivity_that_each_adds": [0.01, 0.02, 0.28, 0.01, 0.24, 0.28, 0.25, 0.43, 0.0, 0.01, 0.03, 0.0, 0.0, 0.01, 0.0, 0.02, 0.03, 0.04, 0.0, 0.07, 0.0, 0.07, 0.14, 0.23, 0.16, 0.0, 0.0, 0.05, 0.16, 0.02, 0.0], "other_optical_frequencies_cm-1": [95, 156, 314, 426, 557, 973, 1337], "highest_polar_longitudinal_frequency_cm-1": 1436}, "measured": ["Measured: size of the birefringence 0.046 (single crystal, at 1064 nm)."], "ground_state": {"method": "r²SCAN", "program": "dft", "energy_above_hull_meV_per_atom": 0, "magnetic_order": "none"}, "notes_on_the_results": {"notes": ["Of the 2.56 that the ions add to the mean permittivity, 0.43 comes from the vibration at 168 cm⁻¹ (kinetic energy 75% K and 19% O), 0.28 from that at 110 cm⁻¹ (75% K and 24% Br) and 0.28 from that at 133 cm⁻¹ (69% K and 23% O). The polar vibrations' mean frequency, weighted by what each adds and taken over inverse squares, is 175 cm⁻¹. That leaves out those under 110 cm⁻¹, which together add only 0.02.", "The lowest optical vibration's kinetic energy is 57% Br, 21% K and 15% O, and the highest one's 65% B and 35% O."]}, "run_times": {"this_property": ["r²SCAN DFPT Γ-point phonons, permittivity and Born charges with their ground state (20 atoms, 54 k-points, further k-points of its own for the field's response): 35 s on 16 vCPUs (AMD EPYC)."]}}